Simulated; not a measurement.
{"formula": "Zr2N", "space_group": "P4_2/mnm", "property": "electron–phonon coupling and superconductivity", "method": {"name": "Harmonic phonons and their coupling to the electrons by linear response in r²SCAN, without spin–orbit coupling, and then the isotropic Eliashberg equations, with an assumed μ* of 0.13, the conventional value (arXiv:cond-mat/9604124), which we take at the phonons' root mean square energy", "program": "dft", "known_error": "In our tests on 39 superconductors it gave 0.3 to 5.5 times the measured transition temperature, and typically 1.3 times, on 20 its λ was typically 1.5 times the value inferred from experiment, and a few metals that hardly superconduct, or don't, got transitions of up to 12 K."}, "notes": ["The mesh of phonons stands for a supercell 13 Å wide. The electrons' smearing of 0.4 eV, with which the phonons were calculated, can hide a weak charge-density wave. For the sums over the Fermi surface, the phonons and their coupling were interpolated onto a much denser mesh.", "Our own script gets the gap at 0 K, which is Δ and not 2Δ, from the isotropic transition by Mitrović's fit, the coherence length from that gap, and the penetration depth from λ and the plasma energy, as means over directions for a crystal without defects."], "caution": "Some of these results are doubtful; see the notes after them.", "values": {"electron_phonon_coupling_lambda": 0.41, "lambda_by_the_element_that_moves": {"Zr": 0.3, "N": 0.1}, "three_lowest_branches_share_of_lambda_percent": 21, "most_strongly_coupled_share_of_the_zone_that_gives_half_of_lambda_percent": 33, "superconducting_temperature_K": 0.52, "superconducting_temperature_at_other_mu_star_K": {"0.10": 1.2, "0.16": 0.17}, "superconducting_temperature_anisotropic_K": 0.84, "superconducting_temperature_by_mcmillans_formula_K": 0.62, "superconducting_temperature_by_allen_and_dynes_formula_K": 0.63, "superconducting_gap_meV": 0.079, "london_penetration_depth_nm": 59, "coherence_length_nm": 900, "sommerfeld_coefficient_with_phonon_enhancement_mJ_per_K2_per_mol_of_formula_units": 4.3, "states_of_both_spins_at_fermi_level_per_eV_per_atom": 0.43, "plasma_energy_eV": 4.0, "root_mean_square_fermi_speed_1e6_m_per_s": 0.48, "coupling_weighted_logarithmic_mean_phonon_energy_meV": 26, "coupling_weighted_root_mean_square_phonon_energy_meV": 35, "lambda_times_mean_square_phonon_energy_meV2": 500, "phonon_energy_below_which_half_of_lambda_lies_meV": 24, "highest_phonon_energy_meV": 67}, "structure": {"cell": {"a": 5.415, "c": 3.302}, "sites": [["Zr", "4f", 0.2964, 0.2964, 0], ["N", "2a", 0, 0, 0]], "relaxed_in": "r²SCAN", "starting_structure": "a guess, made by putting other elements into another crystal's structure, and relaxing or resizing it with learned potentials"}, "ground_state": {"method": "r²SCAN", "program": "dft", "energy_above_hull_meV_per_atom": 0, "magnetic_order": "none"}, "notes_on_the_results": {"notes": ["The anisotropic transition temperature is from equations that let the gap vary over the Fermi surface, and follow the density of states away from the Fermi level. At a quarter of that temperature, the middle 90% of the states at the Fermi level have gaps of 0.038 to 0.153 meV, a spread of 102% of their mean. With a transition under 1 K, that spread is unsure, and isn't among the values.", "With an eighth of the points on the mesh for the Fermi surface, λ comes out 1% lower, and the transition within 0.1 K. The full mesh's density of states is within 3% of the converged one. The phonons' own mesh wasn't refined.", "A run warned that the anisotropic equations gave gaps of both signs. An assumed μ* can then stand for too little repulsion, so their transition temperature may be too high.", "The remaining notes are on the crystal's structure and ground state.", "The crystal's relaxation began in space group Pnnm with 6 atoms in the primitive cell, and ended within 0.03 Å of the higher symmetry of space group P4_2/mnm."]}, "run_times": {"this_property": ["r²SCAN single point, 2 runs (6 atoms): 7 s (90 k-points) and 14 s (882 k-points) on 4 vCPUs (Intel Xeon).", "r²SCAN relaxation (6 atoms, 384 k-points, 4 steps): 12 s on 4 vCPUs (Intel Xeon).", "r²SCAN DFPT electron–phonon coupling with its ground state, Boltzmann resistivity and Eliashberg equations (6 atoms, 432 k-points, 16-point q-mesh, 5,488-point fine k- and q-mesh): 13 min on 16 vCPUs (Intel Xeon).", "Together these used 3.4 vCPU-hours."]}}